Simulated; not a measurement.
{"material": "monolayer GeSe on Al(110)", "family": "contacts to monolayer semiconductors", "design": {"channel": "GeSe", "contact": "Al", "face": "(110)"}, "system": "monolayer GeSe on Al(110)", "channel": "GeSe", "contact": "Al", "contact_structure": "fcc", "contact_face": "(110)", "method": "One unstrained sheet on a slab of the contact, relaxed in r²SCAN+rVV10 by our DFT code, with 0.1 eV of Gaussian smearing, from a structure that the learned potential PET-MAD had chosen and relaxed. The free sheet's HSE06 band edges, with spin–orbit shifts from r²SCAN in VASP, are placed by the electrostatic potential at the sheet's innermost atoms. The values are the cells' weighted mean.", "check_against_measurements": {"summary": "Against published spectra of 18 monolayers on clean conductors (such as those of Bruix et al.), hole barriers were 0.20 eV off (root mean square, and 0.64 at worst), and the change from one channel to another 0.13 eV off, while three monolayer transistors' electron barriers (Xing et al. and Liu et al.) were 0.16 to 0.63 eV under the calculated ones. The change from one contact to another is much less sure: in those spectra it was 0.23 eV off, no better than predicting no change (0.20), and in devices, mostly of thicker flakes that were calculated as one sheet, it was 0.34 eV off against 0.42, a gain that rests on one laboratory's series, with only 5 of 14 large calculated changes measured at half their size or more. One more measured contact gave no result, as its relaxation didn't settle. A later comparison, with one spectrum each of MoSSe, WSSe, PtTe₂, phosphorene, arsenene and PbI₂ (such as that of Sakano et al.), was worse: their hole barriers were 0.38 eV off (0.73 for phosphorene), and a change of channel 0.41 eV, against 0.73 for predicting none. Beyond those, only the dichalcogenides of Mo and W, PtSe₂, InSe and GaSe were compared. The other properties, the metallic compounds and most of the other contacts weren't.", "properties": {"electron barrier": {"bar": "missed, with an error of 0.23 eV in a change of contact in spectra, against 0.20 for predicting no change, though it met the bar in devices and, over all the spectra, for a change of channel", "least_change_taken_as_resolved": "0.45 eV"}, "hole barrier": {"bar": "missed, with an error of 0.23 eV in a change of contact in spectra, against 0.20 for predicting no change, though it met the bar in devices and, over all the spectra, for a change of channel", "least_change_taken_as_resolved": "0.45 eV"}}, "failed": {"a barrier's change between two contacts, against spectra": "an error in a change of 0.23 eV, against a bar of 0.40 and 0.20 for predicting no change, though it beat that against devices"}}, "limits": "This is an ideal, clean and static contact to an undoped sheet, unlike a metal that is evaporated straight onto one. The free sheet's edges are moved rigidly, which leaves out the contact's screening of the gap and the mixing of their states. Barriers read from transistors can be far lower. Only pure Fe, Co and Ni have spin, and no charge density wave is looked for, though a contact's free top layer can relax into one. The sheet can shift one thin slab's work function by up to about 0.3 eV.", "caution": "Some of these results are doubtful; see the notes after them.", "definitions": "The electron barrier is the sheet's conduction edge less the Fermi level, and the hole barrier the Fermi level less its valence edge. The spacing is between the two facing planes of atoms. The work of separation parts the two without letting either relax.", "free_sheet": {"structure": "puckered", "lattice_A": [3.768, 4.628], "ionisation_energy_eV": 5.114, "electron_affinity_eV": 3.244}, "values": {"electron_barrier_eV": 0.797, "hole_barrier_eV": 1.074, "work_function_of_slab_underside_eV": 4.096, "vacuum_level_change_on_adding_sheet_eV": 0.081, "rigid_work_of_separation_J_per_m2": 1.298, "spacing_between_outer_planes_A": 2.514}, "cells": [{"contact_thickness": "6 planes", "contact_strains": [0.0048, -0.0082], "area_A2": 156.95, "weight": 0.5, "values": {"electron_barrier_eV": 0.777, "hole_barrier_eV": 1.093, "work_function_of_slab_underside_eV": 4.055, "vacuum_level_change_on_adding_sheet_eV": 0.105, "rigid_work_of_separation_J_per_m2": 1.322, "spacing_between_outer_planes_A": 2.509}, "largest_force_eV_per_A": 0.026, "structure_from_learned_potential": {"cell_A": [[11.305, 4.628, 0.0], [0.0, 13.884, 0.0], [0.0, 0.0, 26.278]], "symbols": ["Ge", "Ge", "Se", "Se", "Ge", "Ge", "Se", "Se", "Ge", "Ge", "Se", "Se", "Ge", "Ge", "Se", "Se", "Ge", "Ge", "Se", "Se", "Ge", "Ge", "Se", "Se", "Ge", "Ge", "Se", "Se", "Ge", "Ge", "Se", "Se", "Ge", "Ge", "Se", "Se", "Al", "Al", "Al", "Al", "Al", "Al", "Al", "Al", "Al", "Al", "Al", "Al", "Al", "Al", "Al", "Al", "Al", "Al", "Al", "Al", "Al", "Al", "Al", "Al", "Al", "Al", "Al", "Al", "Al", "Al", "Al", "Al", "Al", "Al", "Al", "Al", "Al", "Al", "Al", "Al", "Al", "Al", "Al", "Al", "Al", "Al", "Al", "Al", "Al", "Al", "Al", "Al", "Al", "Al", "Al", "Al", "Al", "Al", "Al", "Al", "Al", "Al", "Al", "Al", "Al", "Al", "Al", "Al", "Al", "Al", "Al", "Al", "Al", "Al", "Al", "Al", "Al", "Al", "Al", "Al", "Al", "Al", "Al", "Al"], "positions_A": [[0.899, 2.324, 15.118], [2.678, 4.004, 19.097], [1.026, 2.305, 18.534], [2.784, 5.018, 16.556], [0.838, 6.634, 16.563], [2.912, 8.876, 19.182], [0.953, 7.252, 19.053], [2.927, 9.426, 16.614], [0.957, 11.11, 16.51], [2.94, 13.184, 19.194], [0.989, 11.506, 19.03], [2.948, 13.42, 16.679], [4.724, 6.626, 16.517], [6.858, 8.664, 19.033], [4.794, 7.123, 18.971], [6.795, 9.215, 16.565], [4.742, 11.401, 16.468], [6.588, 13.376, 19.278], [4.881, 11.469, 19.027], [6.602, 13.925, 16.765], [4.537, 15.339, 16.387], [6.452, 17.983, 19.192], [4.62, 16.324, 18.893], [6.539, 18.678, 16.594], [8.712, 6.152, 16.425], [10.564, 8.529, 19.183], [8.668, 6.825, 18.847], [10.403, 9.477, 16.768], [8.492, 11.137, 16.51], [10.304, 13.474, 19.229], [8.504, 11.731, 19.064], [10.248, 14.135, 16.615], [8.413, 15.905, 16.582], [10.452, 17.968, 19.106], [8.399, 16.355, 19.094], [10.284, 18.049, 16.552], [9.682, 7.08, 14.062], [6.472, 4.625, 13.968], [3.297, 2.234, 14.02], [0.027, 0.04, 14.104], [7.95, 9.236, 14.043], [4.847, 6.998, 13.902], [1.628, 4.615, 14.044], [9.76, 13.866, 14.015], [6.374, 11.59, 14.014], [3.177, 9.259, 13.994], [0.066, 6.943, 13.959], [8.086, 16.222, 13.932], [4.855, 13.856, 13.861], [1.565, 11.626, 13.922], [0.79, 2.34, 12.513], [8.942, 4.712, 12.757], [5.691, 16.204, 12.669], [2.413, 13.885, 12.633], [10.454, 9.311, 12.67], [7.267, 6.946, 12.682], [4.031, 4.594, 12.739], [0.81, 9.27, 12.672], [8.86, 11.553, 12.803], [5.615, 9.304, 12.677], [2.436, 6.936, 12.671], [10.475, 16.214, 12.68], [7.33, 13.864, 12.714], [3.987, 11.55, 12.681], [3.23, 2.314, 11.158], [0.0, 13.884, 11.158], [8.075, 16.198, 11.158], [4.845, 13.884, 11.158], [1.615, 4.628, 11.158], [9.69, 6.942, 11.158], [6.46, 4.628, 11.158], [3.23, 9.256, 11.158], [0.0, 6.942, 11.158], [8.075, 9.256, 11.158], [4.845, 6.942, 11.158], [1.615, 11.57, 11.158], [9.69, 13.884, 11.158], [6.46, 11.57, 11.158], [5.652, 16.198, 9.806], [2.422, 13.884, 9.806], [10.497, 16.198, 9.806], [7.268, 13.884, 9.806], [4.037, 4.628, 9.806], [0.808, 2.314, 9.806], [8.882, 4.628, 9.806], [5.652, 9.256, 9.806], [2.422, 6.942, 9.806], [10.497, 9.256, 9.806], [7.268, 6.942, 9.806], [4.037, 11.57, 9.806], [0.808, 9.256, 9.806], [8.882, 11.57, 9.806], [8.075, 16.198, 8.312], [4.845, 13.884, 8.312], [1.615, 11.57, 8.312], [9.69, 13.884, 8.312], [6.46, 4.628, 8.312], [3.23, 2.314, 8.312], [0.0, 13.884, 8.312], [8.075, 9.256, 8.312], [4.845, 6.942, 8.312], [1.615, 4.628, 8.312], [9.69, 6.942, 8.312], [6.46, 11.57, 8.312], [3.23, 9.256, 8.312], [0.0, 6.942, 8.312], [10.497, 16.198, 7.0], [7.268, 13.884, 7.0], [4.037, 11.57, 7.0], [0.808, 9.256, 7.0], [8.882, 4.628, 7.0], [5.652, 16.198, 7.0], [2.422, 13.884, 7.0], [10.497, 9.256, 7.0], [7.268, 6.942, 7.0], [4.037, 4.628, 7.0], [0.808, 2.314, 7.0], [8.882, 11.57, 7.0], [5.652, 9.256, 7.0], [2.422, 6.942, 7.0]]}, "structure_after_dft": {"cell_A": [[11.305, 4.628, 0.0], [0.0, 13.884, 0.0], [0.0, 0.0, 26.278]], "symbols": ["Ge", "Ge", "Se", "Se", "Ge", "Ge", "Se", "Se", "Ge", "Ge", "Se", "Se", "Ge", "Ge", "Se", "Se", "Ge", "Ge", "Se", "Se", "Ge", "Ge", "Se", "Se", "Ge", "Ge", "Se", "Se", "Ge", "Ge", "Se", "Se", "Ge", "Ge", "Se", "Se", "Al", "Al", "Al", "Al", "Al", "Al", "Al", "Al", "Al", "Al", "Al", "Al", "Al", "Al", "Al", "Al", "Al", "Al", "Al", "Al", "Al", "Al", "Al", "Al", "Al", "Al", "Al", "Al", "Al", "Al", "Al", "Al", "Al", "Al", "Al", "Al", "Al", "Al", "Al", "Al", "Al", "Al", "Al", "Al", "Al", "Al", "Al", "Al", "Al", "Al", "Al", "Al", "Al", "Al", "Al", "Al", "Al", "Al", "Al", "Al", "Al", "Al", "Al", "Al", "Al", "Al", "Al", "Al", "Al", "Al", "Al", "Al", "Al", "Al", "Al", "Al", "Al", "Al", "Al", "Al", "Al", "Al", "Al", "Al"], "positions_A": [[0.895, 2.348, 15.192], [2.744, 3.977, 19.09], [1.09, 2.261, 18.559], [2.82, 4.984, 16.519], [0.89, 6.626, 16.575], [2.984, 8.903, 19.161], [1.021, 7.283, 19.072], [2.993, 9.447, 16.571], [1.01, 11.073, 16.475], [2.979, 13.192, 19.204], [1.019, 11.516, 18.995], [2.982, 13.415, 16.685], [4.763, 6.578, 16.488], [6.919, 8.661, 18.995], [4.842, 7.134, 18.94], [6.88, 9.267, 16.526], [4.782, 11.463, 16.492], [6.662, 13.351, 19.35], [4.92, 11.483, 19.08], [6.674, 13.846, 16.854], [4.614, 15.267, 16.249], [6.46, 17.954, 19.174], [4.662, 16.293, 18.888], [6.558, 18.642, 16.532], [8.756, 6.159, 16.413], [10.628, 8.482, 19.226], [8.713, 6.813, 18.862], [10.478, 9.468, 16.838], [8.609, 11.156, 16.591], [10.368, 13.492, 19.23], [8.596, 11.704, 19.129], [10.296, 14.099, 16.587], [8.398, 15.808, 16.568], [10.472, 17.955, 19.054], [8.417, 16.335, 19.071], [10.282, 18.037, 16.491], [9.708, 7.043, 14.034], [6.458, 4.606, 13.948], [3.226, 2.252, 13.972], [0.037, 0.073, 14.101], [7.975, 9.233, 14.018], [4.85, 6.984, 13.888], [1.611, 4.597, 14.032], [9.752, 13.873, 13.988], [6.385, 11.58, 13.974], [3.191, 9.257, 13.969], [0.057, 6.932, 13.955], [8.091, 16.194, 13.926], [4.851, 13.874, 13.892], [1.579, 11.619, 13.912], [0.8, 2.322, 12.516], [8.948, 4.694, 12.73], [5.676, 16.196, 12.628], [2.414, 13.884, 12.592], [10.47, 9.283, 12.633], [7.272, 6.946, 12.645], [4.007, 4.58, 12.697], [0.809, 9.255, 12.637], [8.875, 11.551, 12.711], [5.627, 9.285, 12.628], [2.438, 6.932, 12.622], [10.49, 16.223, 12.632], [7.302, 13.85, 12.662], [4.006, 11.563, 12.626], [3.23, 2.314, 11.154], [0.0, 13.884, 11.154], [8.075, 16.198, 11.154], [4.845, 13.884, 11.154], [1.615, 4.628, 11.154], [9.69, 6.942, 11.154], [6.46, 4.628, 11.154], [3.23, 9.256, 11.154], [0.0, 6.942, 11.154], [8.075, 9.256, 11.154], [4.845, 6.942, 11.154], [1.615, 11.57, 11.154], [9.69, 13.884, 11.154], [6.46, 11.57, 11.154], [5.652, 16.198, 9.813], [2.422, 13.884, 9.813], [10.497, 16.198, 9.813], [7.268, 13.884, 9.813], [4.037, 4.628, 9.813], [0.808, 2.314, 9.813], [8.882, 4.628, 9.813], [5.652, 9.256, 9.813], [2.422, 6.942, 9.813], [10.497, 9.256, 9.813], [7.268, 6.942, 9.813], [4.037, 11.57, 9.813], [0.808, 9.256, 9.813], [8.882, 11.57, 9.813], [8.075, 16.198, 8.345], [4.845, 13.884, 8.345], [1.615, 11.57, 8.345], [9.69, 13.884, 8.345], [6.46, 4.628, 8.345], [3.23, 2.314, 8.345], [0.0, 13.884, 8.345], [8.075, 9.256, 8.345], [4.845, 6.942, 8.345], [1.615, 4.628, 8.345], [9.69, 6.942, 8.345], [6.46, 11.57, 8.345], [3.23, 9.256, 8.345], [0.0, 6.942, 8.345], [10.497, 16.198, 7.038], [7.268, 13.884, 7.038], [4.037, 11.57, 7.038], [0.808, 9.256, 7.038], [8.882, 4.628, 7.038], [5.652, 16.198, 7.038], [2.422, 13.884, 7.038], [10.497, 9.256, 7.038], [7.268, 6.942, 7.038], [4.037, 4.628, 7.038], [0.808, 2.314, 7.038], [8.882, 11.57, 7.038], [5.652, 9.256, 7.038], [2.422, 6.942, 7.038]]}}, {"contact_thickness": "7 planes", "contact_strains": [0.0048, -0.0082], "area_A2": 156.95, "weight": 0.5, "values": {"electron_barrier_eV": 0.816, "hole_barrier_eV": 1.054, "work_function_of_slab_underside_eV": 4.137, "vacuum_level_change_on_adding_sheet_eV": 0.058, "rigid_work_of_separation_J_per_m2": 1.274, "spacing_between_outer_planes_A": 2.52}, "largest_force_eV_per_A": 0.019, "structure_from_learned_potential": {"cell_A": [[11.305, 4.628, 0.0], [0.0, 13.884, 0.0], [0.0, 0.0, 27.729]], "symbols": ["Ge", "Ge", "Se", "Se", "Ge", "Ge", "Se", "Se", "Ge", "Ge", "Se", "Se", "Ge", "Ge", "Se", "Se", "Ge", "Ge", "Se", "Se", "Ge", "Ge", "Se", "Se", "Ge", "Ge", "Se", "Se", "Ge", "Ge", "Se", "Se", "Ge", "Ge", "Se", "Se", "Al", "Al", "Al", "Al", "Al", "Al", "Al", "Al", "Al", "Al", "Al", "Al", "Al", "Al", "Al", "Al", "Al", "Al", "Al", "Al", "Al", "Al", "Al", "Al", "Al", "Al", "Al", "Al", "Al", "Al", "Al", "Al", "Al", "Al", "Al", "Al", "Al", "Al", "Al", "Al", "Al", "Al", "Al", "Al", "Al", "Al", "Al", "Al", "Al", "Al", "Al", "Al", "Al", "Al", "Al", "Al", "Al", "Al", "Al", "Al", "Al", "Al", "Al", "Al", "Al", "Al", "Al", "Al", "Al", "Al", "Al", "Al", "Al", "Al", "Al", "Al", "Al", "Al", "Al", "Al", "Al", "Al", "Al", "Al", "Al", "Al", "Al", "Al", "Al", "Al", "Al", "Al", "Al", "Al", "Al", "Al", "Al", "Al"], "positions_A": [[7.08, 15.398, 17.859], [8.935, 17.768, 20.612], [7.037, 16.068, 20.285], [8.763, 18.729, 18.202], [6.839, 20.374, 17.951], [8.666, 22.718, 20.671], [6.868, 20.972, 20.508], [8.611, 23.372, 18.052], [6.77, 25.137, 18.024], [8.819, 27.214, 20.533], [6.763, 25.604, 20.531], [8.65, 27.292, 17.981], [10.504, 20.514, 18.004], [12.576, 22.743, 20.63], [10.616, 21.122, 20.5], [12.596, 23.287, 18.056], [10.626, 24.976, 17.948], [12.61, 27.055, 20.624], [10.661, 25.375, 20.466], [12.625, 27.283, 18.11], [10.576, 30.09, 16.56], [12.341, 31.756, 20.527], [10.696, 30.057, 19.936], [12.454, 32.787, 17.993], [14.397, 20.511, 17.96], [16.522, 22.529, 20.49], [14.458, 20.989, 20.422], [16.459, 23.073, 18.024], [14.423, 25.245, 17.913], [16.257, 27.242, 20.729], [14.55, 25.338, 20.471], [16.274, 27.799, 18.216], [14.204, 29.205, 17.823], [16.118, 31.857, 20.628], [14.286, 30.2, 20.332], [16.207, 32.555, 18.029], [9.756, 6.937, 15.4], [6.351, 4.616, 15.474], [3.23, 2.375, 15.346], [0.012, -0.022, 15.491], [8.138, 9.231, 15.45], [4.777, 6.96, 15.472], [1.562, 4.636, 15.431], [9.725, 13.926, 15.538], [6.463, 11.583, 15.376], [3.244, 9.223, 15.318], [-0.045, 7.002, 15.367], [8.068, 16.338, 15.501], [4.851, 13.872, 15.411], [1.672, 11.483, 15.46], [0.82, 2.308, 14.094], [8.847, 4.678, 14.086], [5.65, 16.202, 14.108], [2.412, 13.851, 14.166], [10.498, 9.269, 14.098], [7.254, 6.931, 14.202], [4.008, 4.675, 14.104], [0.806, 9.251, 14.049], [8.861, 11.583, 14.108], [5.704, 9.233, 14.133], [2.386, 6.924, 14.107], [10.484, 16.218, 13.939], [7.32, 13.959, 14.188], [4.066, 11.572, 14.092], [3.23, 2.314, 12.619], [0.0, 13.884, 12.619], [8.075, 16.198, 12.619], [4.845, 13.884, 12.619], [1.615, 4.628, 12.619], [9.69, 6.942, 12.619], [6.46, 4.628, 12.619], [3.23, 9.256, 12.619], [0.0, 6.942, 12.619], [8.075, 9.256, 12.619], [4.845, 6.942, 12.619], [1.615, 11.57, 12.619], [9.69, 13.884, 12.619], [6.46, 11.57, 12.619], [5.652, 16.198, 11.199], [2.422, 13.884, 11.199], [10.497, 16.198, 11.199], [7.268, 13.884, 11.199], [4.037, 4.628, 11.199], [0.808, 2.314, 11.199], [8.882, 4.628, 11.199], [5.652, 9.256, 11.199], [2.422, 6.942, 11.199], [10.497, 9.256, 11.199], [7.268, 6.942, 11.199], [4.037, 11.57, 11.199], [0.808, 9.256, 11.199], [8.882, 11.57, 11.199], [8.075, 16.198, 9.797], [4.845, 13.884, 9.797], [1.615, 11.57, 9.797], [9.69, 13.884, 9.797], [6.46, 4.628, 9.797], [3.23, 2.314, 9.797], [0.0, 13.884, 9.797], [8.075, 9.256, 9.797], [4.845, 6.942, 9.797], [1.615, 4.628, 9.797], [9.69, 6.942, 9.797], [6.46, 11.57, 9.797], [3.23, 9.256, 9.797], [0.0, 6.942, 9.797], [10.497, 16.198, 8.326], [7.268, 13.884, 8.326], [4.037, 11.57, 8.326], [0.808, 9.256, 8.326], [8.882, 4.628, 8.326], [5.652, 16.198, 8.326], [2.422, 13.884, 8.326], [10.497, 9.256, 8.326], [7.268, 6.942, 8.326], [4.037, 4.628, 8.326], [0.808, 2.314, 8.326], [8.882, 11.57, 8.326], [5.652, 9.256, 8.326], [2.422, 6.942, 8.326], [1.615, 11.57, 7.0], [9.69, 13.884, 7.0], [6.46, 11.57, 7.0], [3.23, 9.256, 7.0], [0.0, 13.884, 7.0], [8.075, 16.198, 7.0], [4.845, 13.884, 7.0], [1.615, 4.628, 7.0], [9.69, 6.942, 7.0], [6.46, 4.628, 7.0], [3.23, 2.314, 7.0], [0.0, 6.942, 7.0], [8.075, 9.256, 7.0], [4.845, 6.942, 7.0]]}, "structure_after_dft": {"cell_A": [[11.305, 4.628, 0.0], [0.0, 13.884, 0.0], [0.0, 0.0, 27.729]], "symbols": ["Ge", "Ge", "Se", "Se", "Ge", "Ge", "Se", "Se", "Ge", "Ge", "Se", "Se", "Ge", "Ge", "Se", "Se", "Ge", "Ge", "Se", "Se", "Ge", "Ge", "Se", "Se", "Ge", "Ge", "Se", "Se", "Ge", "Ge", "Se", "Se", "Ge", "Ge", "Se", "Se", "Al", "Al", "Al", "Al", "Al", "Al", "Al", "Al", "Al", "Al", "Al", "Al", "Al", "Al", "Al", "Al", "Al", "Al", "Al", "Al", "Al", "Al", "Al", "Al", "Al", "Al", "Al", "Al", "Al", "Al", "Al", "Al", "Al", "Al", "Al", "Al", "Al", "Al", "Al", "Al", "Al", "Al", "Al", "Al", "Al", "Al", "Al", "Al", "Al", "Al", "Al", "Al", "Al", "Al", "Al", "Al", "Al", "Al", "Al", "Al", "Al", "Al", "Al", "Al", "Al", "Al", "Al", "Al", "Al", "Al", "Al", "Al", "Al", "Al", "Al", "Al", "Al", "Al", "Al", "Al", "Al", "Al", "Al", "Al", "Al", "Al", "Al", "Al", "Al", "Al", "Al", "Al", "Al", "Al", "Al", "Al", "Al", "Al"], "positions_A": [[7.116, 15.417, 17.873], [8.918, 17.768, 20.684], [7.038, 16.058, 20.328], [8.78, 18.699, 18.265], [6.889, 20.377, 18.003], [8.68, 22.749, 20.658], [6.878, 20.996, 20.535], [8.635, 23.352, 18.027], [6.771, 25.112, 18.008], [8.822, 27.217, 20.517], [6.76, 25.603, 20.543], [8.673, 27.303, 17.959], [10.506, 20.482, 18.03], [12.599, 22.76, 20.607], [10.615, 21.143, 20.523], [12.617, 23.291, 18.031], [10.642, 24.964, 17.934], [12.626, 27.069, 20.614], [10.667, 25.399, 20.464], [12.646, 27.321, 18.101], [10.576, 30.092, 16.61], [12.365, 31.796, 20.585], [10.715, 30.067, 20.118], [12.453, 32.739, 17.999], [14.396, 20.456, 17.961], [16.54, 22.53, 20.48], [14.462, 21.001, 20.426], [16.492, 23.099, 18.015], [14.421, 25.276, 17.914], [16.261, 27.262, 20.731], [14.564, 25.362, 20.494], [16.269, 27.84, 18.227], [14.196, 29.275, 17.852], [16.144, 31.868, 20.629], [14.286, 30.211, 20.4], [16.226, 32.524, 18.007], [9.748, 6.922, 15.391], [6.366, 4.604, 15.454], [3.23, 2.357, 15.344], [0.005, -0.038, 15.462], [8.121, 9.228, 15.434], [4.789, 6.958, 15.443], [1.57, 4.629, 15.411], [9.719, 13.938, 15.508], [6.471, 11.554, 15.361], [3.243, 9.234, 15.339], [-0.027, 6.989, 15.356], [8.084, 16.295, 15.456], [4.837, 13.855, 15.403], [1.647, 11.495, 15.433], [0.822, 2.309, 14.074], [8.86, 4.658, 14.06], [5.638, 16.201, 14.091], [2.411, 13.831, 14.14], [10.499, 9.254, 14.076], [7.259, 6.924, 14.152], [4.01, 4.657, 14.085], [0.799, 9.251, 14.031], [8.877, 11.571, 14.08], [5.689, 9.221, 14.101], [2.397, 6.93, 14.073], [10.491, 16.212, 13.95], [7.307, 13.94, 14.159], [4.069, 11.56, 14.07], [3.23, 2.314, 12.598], [0.0, 13.884, 12.598], [8.075, 16.198, 12.598], [4.845, 13.884, 12.598], [1.615, 4.628, 12.598], [9.69, 6.942, 12.598], [6.46, 4.628, 12.598], [3.23, 9.256, 12.598], [0.0, 6.942, 12.598], [8.075, 9.256, 12.598], [4.845, 6.942, 12.598], [1.615, 11.57, 12.598], [9.69, 13.884, 12.598], [6.46, 11.57, 12.598], [5.652, 16.198, 11.196], [2.422, 13.884, 11.196], [10.497, 16.198, 11.196], [7.268, 13.884, 11.196], [4.037, 4.628, 11.196], [0.808, 2.314, 11.196], [8.882, 4.628, 11.196], [5.652, 9.256, 11.196], [2.422, 6.942, 11.196], [10.497, 9.256, 11.196], [7.268, 6.942, 11.196], [4.037, 11.57, 11.196], [0.808, 9.256, 11.196], [8.882, 11.57, 11.196], [8.075, 16.198, 9.799], [4.845, 13.884, 9.799], [1.615, 11.57, 9.799], [9.69, 13.884, 9.799], [6.46, 4.628, 9.799], [3.23, 2.314, 9.799], [0.0, 13.884, 9.799], [8.075, 9.256, 9.799], [4.845, 6.942, 9.799], [1.615, 4.628, 9.799], [9.69, 6.942, 9.799], [6.46, 11.57, 9.799], [3.23, 9.256, 9.799], [0.0, 6.942, 9.799], [10.497, 16.198, 8.338], [7.268, 13.884, 8.338], [4.037, 11.57, 8.338], [0.808, 9.256, 8.338], [8.882, 4.628, 8.338], [5.652, 16.198, 8.338], [2.422, 13.884, 8.338], [10.497, 9.256, 8.338], [7.268, 6.942, 8.338], [4.037, 4.628, 8.338], [0.808, 2.314, 8.338], [8.882, 11.57, 8.338], [5.652, 9.256, 8.338], [2.422, 6.942, 8.338], [1.615, 11.57, 7.018], [9.69, 13.884, 7.018], [6.46, 11.57, 7.018], [3.23, 9.256, 7.018], [0.0, 13.884, 7.018], [8.075, 16.198, 7.018], [4.845, 13.884, 7.018], [1.615, 4.628, 7.018], [9.69, 6.942, 7.018], [6.46, 4.628, 7.018], [3.23, 2.314, 7.018], [0.0, 6.942, 7.018], [8.075, 9.256, 7.018], [4.845, 6.942, 7.018]]}}], "notes_on_the_results": {"notes": ["in the first cell, the atoms of the sheet's lowest plane lie from 1.22 to 2.88 Å over the contact's top plane, and the barriers are means over places that differ by up to 0.37 eV", "in the second cell, the atoms of the sheet's lowest plane lie from 1.20 to 2.85 Å over the contact's top plane, and the barriers are means over places that differ by up to 0.39 eV", "a bond in the sheet has changed by over 10%, so the barriers only say where the free sheet's edges would lie"]}, "run_times": ["starting structure from the learned potential PET-MAD, 2 runs (120 to 134 atoms): 128 to 186 s each on 16 vCPUs (AMD EPYC).", "r²SCAN+rVV10 relaxation in our DFT code, 2 runs (120 to 134 atoms): 160 to 217 s each on 60 vCPUs (AMD EPYC).", "r²SCAN+rVV10 single point in our DFT code, 2 runs (120 to 134 atoms): 85 to 104 s each on 60 vCPUs (AMD EPYC).", "r²SCAN+rVV10 single points on the whole and its two parts in our DFT code, 2 runs (120 to 134 atoms): 124 to 153 s each on 60 vCPUs (AMD EPYC)."]}